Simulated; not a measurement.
{"title": "First ligand exchange, on β-Si₃N₄(0001) with 6.0 NH₂ and 6.0 NH per nm²: Sn(tBu)(NMe₂)₃ binds at N–H and loses NMe₂ as HNMe₂", "sort": "first ligand exchange", "process": "Steps of this sort occur in a precursor's half-cycle of atomic layer deposition. These molecules and this surface are one of many combinations that were calculated for comparison, and need not be a working process.", "equation": "N–H* + Sn(tBu)(NMe₂)₃ → N–Sn(tBu)(NMe₂)₂* + HNMe₂", "notation": "A star marks what is bound to the surface. tBu is tert-butyl and NMe₂ is dimethylamido.", "surface": "β-Si₃N₄(0001) with 6.0 NH₂ and 6.0 NH per nm²", "molecules": ["Sn(tBu)(NMe₂)₃, (tert-butyl)tris(dimethylamido)tin", "HNMe₂, dimethylamine"], "series": [{"series": "on several surfaces: Sn(tBu)(NMe₂)₃ binds at X–H and loses NMe₂ as HNMe₂", "what_changes": "the surface", "here": "β-Si₃N₄(0001) with 6.0 NH₂ and 6.0 NH per nm²"}, {"series": "on β-Si₃N₄(0001) with 6.0 NH₂ and 6.0 NH per nm²: a precursor of Sn binds at N–H and loses NMe₂ as HNMe₂", "what_changes": "the rest of the precursor", "here": "Sn(tBu)(NMe₂)₃"}], "method": {"slab": "The slab was cut from the bulk crystal, with five atomic planes. Its lowest layers are held at the bulk's places, and their cut bonds are capped with H. Its top was annealed with the learned potential PET-MAD-S 1.6, and r²SCAN+rVV10 then chose among several forms. The cell has r²SCAN+rVV10's own lattice constants. The crystal's own narrow channels run straight through the slab, to its held back. For this record DFT relaxed all but the 60 held atoms of the slab's 159 (Si₄₅N₆₉H₄₅), in a periodic cell of 13.16 by 13.16 Å at 120° (1.50 nm²) that is 30 Å high. Any DFT that went into making the slab beforehand, as for its lattice constants, was done in our DFT code, another plane-wave PAW code.", "dft": "Plane-wave PAW DFT in VASP 6.6.1, with a cutoff of 500 eV, the Γ point alone, Gaussian smearing of 0.01 eV and a dipole correction. Each gas is one molecule in a box, at the same cutoff. The PAW datasets are VASP's C_GW_new, H_GW, N_GW_new, Si and Sn_d, whose projectors are applied in real space on slabs. Structures were converged on r²SCAN+rVV10's own forces, to 0.03 eV/Å unless a doubt says otherwise, by our optimiser, in which a learned potential only chooses the next point. Each energy is then a single point from a fresh start, with its total moment held at a whole number. Where a closed shell on a slab had orbitals that polarise easily, or a narrow gap, a start with opposed moments was tried too, and a triplet if that won, if the gap was narrow or, in r²SCAN+rVV10, if one atom had filled and empty levels close together. A molecule with a small gap was tried at other total moments. Other methods began from r²SCAN+rVV10's moments, and on a slab kept an open shell's total. The lowest state is given, and that search can miss a lower one. The values in HSE06-D3(BJ), rev-vdW-DF2 and RPBE are such single points on r²SCAN+rVV10's structures, and not those methods' own minima or saddles. RPBE has no dispersion term, so can put a state that dispersion binds, as it does a large adsorbed molecule, far too high. Short launches in RPBE start each run, seed its spins, and print the charges of r²SCAN+rVV10's orbitals, which they then hold still. Their energies and forces, of which VASP can warn, aren't used.", "search": "Paths were searched with the potential PET-MAD (PET-MAD-S 1.6, learned from r²SCAN without spin), with D3(BJ) added. From 18 choices of reacting atoms it relaxed 224 poses with the bonds half made, tried to climb from 32 of them to saddles, and drove the bonds from 20 other starts, and found 40 paths, repeats included. The choices were of these sorts: at an NH₂ bonded to one Si, with that group's own hydrogen; at an NH bonded to two Si, with that group's own hydrogen; at an NH₂ bonded to one Si, with the proton of a neighbour, an NH bonded to two Si; at an NH bonded to two Si, with the proton of a neighbour, an NH₂ bonded to one Si; at an NH bonded to two Si, with that group's own hydrogen, from a start that also touches an NH₂ bonded to one Si; at an NH₂ bonded to one Si, with that group's own hydrogen, from a start that also touches an NH bonded to two Si; at an NH₂ bonded to one Si, with that group's own hydrogen, from a start that also touches an NH₂ bonded to one Si. A second learned potential made 189 further searches for saddles and relaxed 200 poses of the adsorbed gas. The path that is given began as the second potential's proposal. 10 of the lowest paths were then tried in DFT. The record gives one that runs downhill from the gas if there is one, and otherwise the lowest, preferring those without side reactions. Each saddle has a negative curvature in DFT, and was followed down on both sides. A lower path, or another reaction altogether, may exist. Any barrier between the gas and the path's start wasn't searched for in DFT.", "clusters": "A value “on a cluster” is the slab's in HSE06-D3(BJ), plus the named method's less HSE06-D3(BJ)'s on C10H36N6Si2Sn, which is cut from each structure around the reacting atoms, with H on its 5 cut bonds. A gas is its own cluster. Those runs are PySCF's, all-electron and scalar-relativistic (X2C), with density fitting and no counterpoise correction. The functionals are in x2c-TZVPPall with added diffuse functions, and the VV10 and rVV10 terms are evaluated on densities that were converged without them. Whatever the cluster leaves out, such as most of a molecule's binding by dispersion, stays the hybrid's. As a test of the cut, the change from r²SCAN+rVV10 to HSE06-D3(BJ) in the barrier differs by 0.05 eV between cluster and slab, or 4% of that value. In six other cases, ωB97M-V's values on a cluster lay a mean 0.07 eV (6%) from its values on the whole slab in our DFT code, mostly binding more, and 0.19 eV (25%) for one adsorption.", "zero_point_terms": "They are harmonic, from the vibrations of 15 atoms at and around the reacting bonds, with all the others held. Each is for r²SCAN+rVV10's own states, and needn't suit a method whose value is between others. None is given for a value whose free molecule isn't wholly among those atoms. DFT's are from central differences of 0.03 Å, which soften the turning of an X–H, so that a free H₂'s or HF's reads up to about 200i cm⁻¹. "}, "known_errors": ["This sort of step missed our check against measurements. Against 4 measured apparent activation energies, of silanes with silica's OH and of water with Al–CH₃, with zero-point terms added, r²SCAN+rVV10 was off by 0.27 eV on average (31% of their mean size), and too low in 2. On the same structures the error was 0.26 eV (30%) in HSE06-D3(BJ), 0.28 eV (33%) in rev-vdW-DF2, 0.48 eV (56%) in RPBE. Of 5 differences over 0.3 eV between those cases, r²SCAN+rVV10 had the right sign in 3, and was off by 0.45 eV (55%) on average. One reference was measured in supercritical CO₂, and one is our slope through two measured rates. No barrier of a metal precursor, or on a nitride, was checked. As a rough test of energies, one molecule's ligand exchanges in r²SCAN+rVV10 released this share of a whole cycle's measured heat, which includes the film's condensation: 72% for Al₂O₃. These checks, and any counts of repeated searches, are from calculations in our DFT code, another code. On our DFT code's structures for 81 cases, VASP's barriers and energies differed from that code's by a mean 0.016 eV in r²SCAN+rVV10 (1.4% of their mean size), by 0.009 eV or less in HSE06-D3(BJ) and RPBE (under 1%), and by 0.031 eV in rev-vdW-DF2 (3%). In the 38 quickest of 64 cases that were repeated whole, r²SCAN+rVV10's values differed by a median 0.013 eV (1%). But three of those searches ended with another path or site, and had values up to fourfold, or 1.5 eV, apart.", "In 97 random steps of this kind, searched with one potential, a second search with twice the tries found a path more than 0.1 eV lower, or one with no barrier, in 16, where barriers averaged 0.9 eV. Three slower ones hadn't ended, and neither search can find a mechanism that wasn't among its routes.", "In our DFT code, a finer k-mesh moved barriers and reaction energies by under 0.01 eV on average (under 1%), and by 0.17 eV at most.", "Energies are electronic ones, extrapolated to no smearing, with no zero-point, thermal or entropy terms and no spin–orbit coupling. They hold for this slab and coverage, and the slab's size wasn't varied for this case."], "doubts": ["Some of these results are doubtful; see the notes after them."], "reacting_bonds": {"site_and_mechanism": "at an NH₂ bonded to one Si, with that group's own hydrogen, from a start that also touches an NH₂ bonded to one Si (as the search began, since a pair that it drew together doesn't meet on the path)", "bonds_to_form": ["H147–N184", "Sn160–N143"], "bonds_to_break": ["N143–H147"], "pairs_that_the_search_drew_together": ["Sn160–N134"], "bonds_free_to_break_or_stay": ["Sn160–N184"]}, "outcome": "One saddle was found on the path.", "values": [{"quantity": "barrier", "definition": "The energy of the saddle less that of the adsorbed complex. The path itself starts 0.34 eV above the latter, and no barrier between those two was calculated.", "eV": {"r²SCAN+rVV10": 1.22, "HSE06-D3(BJ)": 1.32, "rev-vdW-DF2": 1.26, "RPBE": 1.98, "ωB97M-V on a cluster": 1.36}, "agreement": "The slab's 3 methods with dispersion span 0.10 eV, or 8% of r²SCAN+rVV10's value.", "zero_point_term_to_add_eV": {"r²SCAN+rVV10": -0.11}}, {"quantity": "saddle's energy from the gas", "definition": "The energy of the saddle less that of the reactants apart. It's negative where the saddle lies below the gas's level.", "eV": {"r²SCAN+rVV10": 0.2, "HSE06-D3(BJ)": 0.27, "rev-vdW-DF2": 0.34, "RPBE": 2.41, "ωB97M-V on a cluster": 0.36}, "agreement": "The slab's 3 methods with dispersion agree on the sign, and span 0.14 eV, or 70% of r²SCAN+rVV10's value. RPBE, without dispersion, has the same sign as r²SCAN+rVV10."}, {"quantity": "reverse barrier", "definition": "The energy of the saddle less that of the path's end.", "eV": {"r²SCAN+rVV10": 0.29, "HSE06-D3(BJ)": 0.28, "rev-vdW-DF2": 0.2, "RPBE": 0.03, "ωB97M-V on a cluster": 0.4}, "agreement": "The slab's 3 methods with dispersion span 0.09 eV, or 31% of r²SCAN+rVV10's value.", "zero_point_term_to_add_eV": {"r²SCAN+rVV10": -0.14}}, {"quantity": "largest rise", "definition": "Each method's own largest rise from one state to a later one, between the reactants and the products, among the states that it calculated. In r²SCAN+rVV10 it's from the adsorbed complex to the saddle.", "eV": {"r²SCAN+rVV10": 1.22, "HSE06-D3(BJ)": 1.32, "rev-vdW-DF2": 1.26, "RPBE": 2.41, "ωB97M-V on a cluster": 1.36}, "agreement": "The slab's 3 methods with dispersion span 0.10 eV, or 8% of r²SCAN+rVV10's value.", "zero_point_term_to_add_eV": {"r²SCAN+rVV10": -0.11}}, {"quantity": "adsorption energy", "definition": "The energy of the adsorbed complex less that of the reactants apart. It's negative where the gas binds, before it reacts. Only places near the reacting sites were searched.", "eV": {"r²SCAN+rVV10": -1.03, "HSE06-D3(BJ)": -1.04, "rev-vdW-DF2": -0.92, "RPBE": 0.43, "ωB97M-V on a cluster": -1.01}, "agreement": "The slab's 3 methods with dispersion agree on the sign, and span 0.12 eV, or 12% of r²SCAN+rVV10's value. RPBE, without dispersion, has the opposite sign to r²SCAN+rVV10."}, {"quantity": "reaction energy", "definition": "The energy of the products apart less that of the reactants apart. It's negative where the step releases energy. The surface after was relaxed from this path's end, and may not be in its lowest form.", "eV": {"r²SCAN+rVV10": -0.72, "HSE06-D3(BJ)": -0.85, "rev-vdW-DF2": -0.58, "RPBE": 0.49, "ωB97M-V on a cluster": -0.8}, "agreement": "The slab's 3 methods with dispersion agree on the sign, and span 0.27 eV, or 38% of r²SCAN+rVV10's value. RPBE, without dispersion, has the opposite sign to r²SCAN+rVV10."}, {"quantity": "reaction energy before anything leaves", "definition": "The energy of the path's end less that of the reactants apart.", "eV": {"r²SCAN+rVV10": -0.09, "HSE06-D3(BJ)": 0.0, "rev-vdW-DF2": 0.15, "RPBE": 2.38, "ωB97M-V on a cluster": -0.04}, "agreement": "The slab's 3 methods with dispersion disagree on the sign, and span 0.24 eV. RPBE, without dispersion, has the opposite sign to r²SCAN+rVV10."}, {"quantity": "desorption energy of what leaves", "definition": "The energy of the products apart less that of the path's end. It includes the surface's relaxation afterwards, and no barrier to it was searched for.", "eV": {"r²SCAN+rVV10": -0.63, "HSE06-D3(BJ)": -0.84, "rev-vdW-DF2": -0.73, "RPBE": -1.89, "ωB97M-V on a cluster": -0.76}, "agreement": "The slab's 3 methods with dispersion agree on the sign, and span 0.21 eV, or 33% of r²SCAN+rVV10's value. RPBE, without dispersion, has the same sign as r²SCAN+rVV10."}], "rate_constants": {"about": "log₁₀ of rates in s⁻¹ over one saddle at one site, by harmonic transition-state theory. Each takes its method's energies, and r²SCAN+rVV10's quantum vibrations of the atoms that the zero-point terms cover, with those under 50 cm⁻¹ raised to that. The spread is that of the methods with dispersion. It isn't the whole error, since tunnelling, other paths, anharmonic motion and the other atoms' entropy are left out. None is given where a barrier is too low for the theory, or from a molecule that the method binds by under 3kT. They haven't been checked against measurements, and aren't rates of growth or etching.", "tables": [{"of": "From the adsorbed complex over the saddle. The molecule can desorb instead, so this doesn't rank gases by how readily they react.", "rates": [{"celsius": 100, "log10_per_second": {"r²SCAN+rVV10": -2.3, "HSE06-D3(BJ)": -3.6, "rev-vdW-DF2": -2.8, "RPBE": null, "ωB97M-V on a cluster": -4.2}, "spread_in_decades": 1.9}, {"celsius": 200, "log10_per_second": {"r²SCAN+rVV10": 0.9, "HSE06-D3(BJ)": -0.1, "rev-vdW-DF2": 0.5, "RPBE": null, "ωB97M-V on a cluster": -0.6}, "spread_in_decades": 1.5}, {"celsius": 300, "log10_per_second": {"r²SCAN+rVV10": 3.0, "HSE06-D3(BJ)": 2.2, "rev-vdW-DF2": 2.7, "RPBE": null, "ωB97M-V on a cluster": 1.8}, "spread_in_decades": 1.2}, {"celsius": 400, "log10_per_second": {"r²SCAN+rVV10": 4.5, "HSE06-D3(BJ)": 3.8, "rev-vdW-DF2": 4.2, "RPBE": null, "ωB97M-V on a cluster": 3.4}, "spread_in_decades": 1.1}]}]}, "notes": ["A separate search over sites and conformers found no product of this equation alone that lies more than 0.05 eV below this path's.", "HSE06-D3(BJ)'s exact exchange is on VASP's coarser grid (PRECFOCK = Fast). "], "states": {"about": "All of these are r²SCAN+rVV10's, unless a key names another method. An atom's number is its place in the cell, and a bonded neighbour is any atom within about 1.3 times the sum of the covalent radii, which at a saddle can be a mere contact. Energies count from the surface before the step, with any arriving gas far away. An imaginary wavenumber is from DFT's curvature along a direction that the optimiser's model gave, so its size is roughly a lower limit. Stiff vibrations are the harmonic ones above 1300 cm⁻¹, of the atoms around the reacting bonds alone. A slab's gap and edges are those of the whole thin slab at its k-points, surface states and underside included, so they aren't the material's own. Where a molecule has no bound empty level, its LUMO is a state of its box. The dipole is the whole cell's, and is positive where its positive end is on top. Bader's charges are from VASP's smooth valence density, in basins that critic2 found, and in tests lay up to 0.23 e from those of our DFT code (about 6% of Si's, and 10% of H's). ", "in_order": [{"state": "the surface before the step", "is": "a minimum", "lengths_Å": {"N143–H147": 1.01}, "stiff_vibrations_per_cm": [1524, 1529, 3502, 3503, 3602, 3603], "bonded_neighbours_Å": {"N134": "H140 1.01, H137 1.01, Si86 1.73", "N143": "H149 1.01, H147 1.01, Si89 1.73", "H147": "N143 1.01"}, "bader_charges_e": {"N134": -1.65, "N143": -1.67, "H147": 0.43}, "gap_eV": {"r²SCAN+rVV10": 3.7, "HSE06-D3(BJ)": 4.14}, "band_edges_from_the_vacuum_eV": {"r²SCAN+rVV10": {"highest_filled": -4.24, "lowest_empty": -0.54}, "HSE06-D3(BJ)": {"highest_filled": -4.86, "lowest_empty": -0.73}}, "dipole_e_Å": 0.76}, {"state": "the arriving gas", "is": "a molecule of SnC₁₀H₂₇N₃", "lengths_Å": {"Sn160–N184": 2.03}, "bonded_neighbours_Å": {"Sn160": "N184 2.03, N175 2.04, N193 2.05, C162 2.19", "N184": "C183 1.45, C185 1.45, Sn160 2.03"}, "bader_charges_e": {"Sn160": 1.91, "N184": -1.3}, "homo_lumo_gap_eV": {"r²SCAN+rVV10": 4.03, "HSE06-D3(BJ)": 4.74}}, {"state": "the adsorbed complex", "is": "a minimum off the path, the lowest that was found with the gas whole, which may lie at another site", "energy_eV": -1.03, "lengths_Å": {"Sn160–N184": 2.04, "N175–H137": 2.11, "N193–H155": 2.14}, "stiff_vibrations_per_cm": [1541, 1546, 3405, 3413, 3575, 3577], "bonded_neighbours_Å": {"H137": "N134 1.02", "H155": "N152 1.02", "Sn160": "N193 2.04, N175 2.04, N184 2.04, C162 2.21", "N175": "C176 1.45, C174 1.45, Sn160 2.04", "N184": "C183 1.45, C185 1.45, Sn160 2.04", "N193": "C194 1.45, C192 1.45, Sn160 2.04"}, "bader_charges_e": {"H137": 0.47, "H155": 0.47, "Sn160": 1.9, "N175": -1.28, "N184": -1.27, "N193": -1.27, "sum over the atoms from the gas": 0.03}, "gap_eV": {"r²SCAN+rVV10": 3.16, "HSE06-D3(BJ)": 3.59}, "dipole_e_Å": 1.19}, {"state": "the path's start", "is": "a minimum", "energy_eV": -0.68, "lengths_Å": {"H147–N184": 2.1, "Sn160–N143": 3.47, "N143–H147": 1.02, "Sn160–N134": 4.97, "Sn160–N184": 2.07}}, {"state": "the saddle", "is": "a saddle", "energy_eV": 0.2, "lengths_Å": {"H147–N184": 1.19, "Sn160–N143": 2.58, "N143–H147": 1.45, "Sn160–N134": 4.62, "Sn160–N184": 2.19}, "angles_deg": {"N143–H147–N184": 148, "Sn160–N184–H147": 82, "H147–N143–Sn160": 64, "N184–Sn160–N143": 64}, "imaginary_wavenumber_per_cm": 830, "stiff_vibrations_per_cm": [1549, 1575, 1799, 3382, 3409, 3623], "bonded_neighbours_Å": {"N134": "H137 1.01, H140 1.02, Si86 1.71", "N143": "H149 1.02, Si89 1.73, Sn160 2.58", "H147": "N184 1.19", "Sn160": "N175 2.07, N193 2.10, N184 2.19, N143 2.58, C162 2.22", "N184": "H147 1.19, C185 1.46, C183 1.47, Sn160 2.19"}, "bader_charges_e": {"N134": -1.72, "N143": -1.75, "H147": 0.5, "Sn160": 1.91, "N184": -1.25}, "gap_eV": {"r²SCAN+rVV10": 3.16, "HSE06-D3(BJ)": 3.91}, "dipole_e_Å": 0.68}, {"state": "the path's end", "is": "a minimum", "energy_eV": -0.09, "lengths_Å": {"H147–N184": 1.02, "Sn160–N143": 2.23, "N143–H147": 2.44, "Sn160–N134": 4.46, "Sn160–N184": 2.3}, "stiff_vibrations_per_cm": [1408, 1552, 3263, 3403, 3427, 3628], "bonded_neighbours_Å": {"N134": "H137 1.01, H140 1.02, Si86 1.70", "N143": "H149 1.02, Si89 1.73, Sn160 2.23", "H147": "N184 1.02", "Sn160": "N175 2.08, N193 2.16, N143 2.23, N184 2.30, C162 2.24", "N184": "H147 1.02, C185 1.47, C183 1.48, Sn160 2.30"}, "bader_charges_e": {"N134": -1.74, "N143": -1.77, "H147": 0.48, "Sn160": 1.98, "N184": -1.2}, "gap_eV": {"r²SCAN+rVV10": 3.01, "HSE06-D3(BJ)": 3.65}, "dipole_e_Å": 0.43}, {"state": "the surface after the step", "is": "a minimum", "lengths_Å": {"Sn160–N143": 2.04, "Sn160–N134": 4.16}, "stiff_vibrations_per_cm": [1555, 3330, 3381, 3618], "bonded_neighbours_Å": {"N134": "H137 1.01, H140 1.02, Si86 1.70", "N143": "H149 1.02, Si89 1.74, Sn160 2.04", "Sn160": "N143 2.04, N193 2.05, N175 2.06, C162 2.20"}, "bader_charges_e": {"N134": -1.74, "N143": -1.76, "Sn160": 1.92}, "gap_eV": {"r²SCAN+rVV10": 3.6, "HSE06-D3(BJ)": 4.03}, "band_edges_from_the_vacuum_eV": {"r²SCAN+rVV10": {"highest_filled": -4.22, "lowest_empty": -0.63}, "HSE06-D3(BJ)": {"highest_filled": -4.85, "lowest_empty": -0.82}}, "dipole_e_Å": 0.77}, {"state": "the leaving gas", "is": "a molecule of C₂H₇N", "lengths_Å": {"H147–N184": 1.01}, "stiff_vibrations_per_cm": [1473, 3490], "bonded_neighbours_Å": {"H147": "N184 1.01", "N184": "H147 1.01, C185 1.45, C183 1.45"}, "bader_charges_e": {"H147": 0.39, "N184": -1.14}, "homo_lumo_gap_eV": {"r²SCAN+rVV10": 5.13, "HSE06-D3(BJ)": 5.61}}]}, "structures": {"about": "Positions in Å of the reacting groups and the atoms that hold them, with the vacuum along +z. The slab is periodic in its plane, so two bonded atoms may be printed a cell apart. The minima and saddles are r²SCAN+rVV10's.", "the path's start": "Si86 1.54 9.81 13.02; Si89 3.91 11.61 13.04; N134 2.11 9.02 14.44; H137 1.81 8.09 14.66; H140 2.27 9.62 15.25; N143 4.42 12.35 14.50; H147 3.74 12.76 15.13; H149 5.29 12.88 14.46; Sn160 4.01 12.01 17.93; C161 6.84 10.99 17.00; C162 6.23 11.96 18.00; C163 6.80 13.36 17.78; C164 6.54 11.51 19.43; H165 6.54 11.22 15.98; H166 7.94 11.07 17.05; H167 6.58 9.96 17.22; H168 6.34 14.12 18.41; H169 7.88 13.34 18.01; H170 6.70 13.67 16.73; H171 7.63 11.47 19.56; H172 6.15 10.51 19.65; H173 6.14 12.20 20.18; C174 3.85 9.09 17.20; N175 3.04 10.29 17.34; C176 1.76 9.99 17.98; H177 4.24 8.70 18.16; H178 4.69 9.27 16.52; H179 3.25 8.28 16.75; H180 1.20 10.90 18.18; H181 1.86 9.44 18.93; H182 1.16 9.36 17.31; C183 3.92 14.80 16.72; N184 3.12 13.60 16.95; C185 1.77 13.94 17.38; H186 4.10 15.40 17.63; H187 3.41 15.45 16.00; H188 4.88 14.54 16.29; H189 1.27 14.52 16.59; H190 1.74 14.54 18.31; H191 1.18 13.04 17.56; C192 3.36 11.20 20.80; N193 3.29 12.28 19.84; C194 3.43 13.57 20.46; H195 3.38 10.23 20.30; H196 2.48 11.21 21.46; H197 4.25 11.26 21.45; H198 4.35 13.66 21.07; H199 3.45 14.37 19.71; H200 2.58 13.78 21.14", "the saddle": "Si86 1.54 9.80 13.02; Si89 3.92 11.60 13.12; N134 2.10 9.00 14.41; H137 1.81 8.07 14.65; H140 2.38 9.58 15.20; N143 4.37 12.37 14.61; H147 3.55 13.29 15.36; H149 5.31 12.76 14.49; Sn160 4.28 12.01 17.17; C161 7.17 11.01 16.64; C162 6.47 12.04 17.51; C163 7.00 13.44 17.23; C164 6.68 11.71 18.98; H165 6.94 11.14 15.59; H166 8.26 11.09 16.76; H167 6.88 10.00 16.94; H168 6.51 14.20 17.86; H169 8.07 13.47 17.46; H170 6.87 13.73 16.18; H171 7.76 11.72 19.20; H172 6.30 10.71 19.24; H173 6.20 12.43 19.64; C174 3.99 9.03 16.96; N175 3.21 10.25 16.95; C176 1.94 10.08 17.65; H177 4.33 8.73 17.97; H178 4.87 9.13 16.31; H179 3.41 8.19 16.56; H180 1.48 11.04 17.88; H181 2.05 9.54 18.61; H182 1.24 9.50 17.03; C183 4.13 15.05 16.38; N184 3.32 13.82 16.40; C185 1.95 14.05 16.86; H186 4.37 15.40 17.38; H187 3.59 15.83 15.84; H188 5.06 14.86 15.83; H189 1.39 14.65 16.14; H190 1.95 14.56 17.83; H191 1.43 13.10 16.99; C192 3.57 11.35 20.08; N193 3.56 12.41 19.10; C194 3.65 13.69 19.75; H195 3.69 10.37 19.62; H196 2.62 11.32 20.66; H197 4.38 11.47 20.82; H198 4.54 13.78 20.41; H199 3.71 14.50 19.02; H200 2.77 13.89 20.39", "the path's end": "Si86 1.55 9.80 13.01; Si89 3.92 11.60 13.15; N134 2.10 8.98 14.40; H137 1.82 8.04 14.61; H140 2.39 9.57 15.18; N143 4.37 12.38 14.63; H147 2.60 13.85 15.43; H149 5.33 12.71 14.52; Sn160 4.07 12.16 16.83; C161 6.96 11.11 16.48; C162 6.25 12.13 17.34; C163 6.85 13.52 17.13; C164 6.41 11.73 18.80; H165 6.79 11.26 15.41; H166 8.05 11.14 16.66; H167 6.63 10.10 16.74; H168 6.40 14.26 17.81; H169 7.92 13.50 17.36; H170 6.73 13.88 16.10; H171 7.48 11.67 19.04; H172 5.97 10.75 19.01; H173 5.95 12.45 19.48; C174 3.66 9.17 17.11; N175 2.96 10.40 16.79; C176 1.60 10.41 17.31; H177 3.84 9.02 18.19; H178 4.62 9.14 16.59; H179 3.09 8.30 16.76; H180 1.14 11.39 17.15; H181 1.53 10.20 18.39; H182 0.99 9.66 16.79; C183 3.96 15.16 16.23; N184 2.93 14.10 16.37; C185 1.76 14.52 17.15; H186 4.50 15.27 17.17; H187 3.51 16.10 15.94; H188 4.66 14.86 15.45; H189 1.18 15.26 16.59; H190 2.08 14.94 18.10; H191 1.13 13.65 17.36; C192 3.29 11.55 19.81; N193 3.43 12.61 18.84; C194 3.71 13.83 19.55; H195 3.28 10.57 19.33; H196 2.35 11.64 20.39; H197 4.11 11.54 20.54; H198 4.55 13.72 20.27; H199 3.98 14.66 18.89; H200 2.85 14.17 20.16"}, "notes_on_the_results": {"doubts": ["The products apart lie below the path's end, so the surface or the molecule has rearranged, and the desorption energy is no plain binding energy."]}, "run_times": ["search for the step's paths with the learned potential PET-MAD and D3(BJ) (200 atoms): 11,907 s on 16 vCPUs (AMD EPYC).", "first guesses at the step's saddles with the learned potential PET-MAD and D3(BJ) (200 atoms): 1,250 s on 16 vCPUs (AMD EPYC).", "searches for saddles and their ends with a learned potential, and not DFT, 3 runs (200 atoms): 20 to 527 s each on one shared H100.", "relaxations with a learned potential, and not DFT, 2 runs (190 to 200 atoms): 42 to 45 s each on one shared H100.", "checks of the proposed structures with the learned potential PET-MAD and D3(BJ), 2 runs (200 atoms): 67 to 571 s each on 8 vCPUs (AMD EPYC, Intel Xeon).", "search for the lowest product with the learned potential PET-MAD and D3(BJ) (200 atoms): 1,433 s on 16 vCPUs (AMD EPYC).", "single points of a molecule or a capped cluster in HSE06-D3(BJ), ωB97M-V, r²SCAN+rVV10, in a triple-zeta basis, in PySCF, 2 runs (10 to 14 atoms): 35 to 72 s each on 8 vCPUs (AMD EPYC).", "single points of a molecule or a capped cluster in HSE06-D3(BJ), ωB97M-V, r²SCAN+rVV10, in a triple-zeta basis, in PySCF, 2 runs (41 to 45 atoms): 428 to 643 s each on 16 vCPUs (AMD EPYC).", "single points of a molecule or a capped cluster in HSE06-D3(BJ), ωB97M-V, r²SCAN+rVV10, in a triple-zeta basis, in PySCF, 3 runs (55 atoms): 611 to 1,034 s each on 32 vCPUs (AMD EPYC, Intel Xeon)."]}